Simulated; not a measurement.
{"formula": "RbCmSiS4", "space_group": "Pnma", "property": "electric field gradients and quadrupole couplings", "method": {"name": "r²SCAN+rVV10", "program": "dft", "known_error": "In our tests on 74 crystals, none a known magnet or with a U, 83 quadrupole couplings lay typically 10% from the measured ones, but small ones can be far off, and in four salts with nearly degenerate d orbitals Fe's Mössbauer splittings were mostly 1.6 to 3 times too large."}, "notes": ["The gradients are for atoms at rest. Vzz is the tensor's principal value of largest size. A coupling is the size of eQVzz/h, for the isotope's tabulated quadrupole moment Q (Stone, IAEA, INDC(NDS)-0833, 2021). A site's number counts its element's sites in the structure's order.", "Spin–orbit coupling is left out, which can move the gradients at and beside Cm. In our tests it moved some heavy elements' by next to nothing, and Bi's in Bi₂Se₃ by over half.", "The gradients are those of the magnetic state, whose order, uneven filling of the orbitals or slight distortion can give a site a gradient or an asymmetry that the structure's symmetry forbids. Where it makes a site's atoms differ, the largest is given. An NQR line leaves out the hyperfine field of that order, which would split it.", "The remaining notes are on the crystal's structure and ground state.", "Nearly all the compounds of Cm from which the hull is built are copies of like elements' compounds, so a missing competing phase is likelier than usual.", "The gap in r²SCAN+rVV10 is typically 20 to 30% too narrow, by our tests.", "With spin–orbit coupling a gap in r²SCAN+rVV10 is usually too narrow, so it needn't be nearer the real one than the gap without.", "r²SCAN+rVV10 can choose the wrong magnetic order, or give one to a crystal that really has none."], "caution": "Some of these results are doubtful; see the notes after them.", "structure": {"cell": {"a": 16.941, "b": 6.589, "c": 6.397}, "sites": [["Rb", "4c", 0.2175, 0.25, 0.0234], ["Cm", "4c", 0.4757, 0.25, 0.2079], ["Si", "4c", 0.4118, 0.25, 0.7106], ["S", "4c", 0.0323, 0.25, 0.8791], ["S", "4c", 0.3365, 0.25, 0.4506], ["S", "8d", 0.1068, 0.4982, 0.4124]], "relaxed_in": "r²SCAN+rVV10", "starting_structure": "a guess, made by putting other elements into another crystal's structure, with its cell estimated from like compounds, by learned potentials and a fit to DFT's volumes"}, "values": {"sites": {"Rb": {"Vzz_1e21_V_per_m2": 3.02, "asymmetry": 0.2, "Vzz_axis": "along c", "isotope": "87Rb", "quadrupole_coupling_size_MHz": 9.76, "highest_NQR_line_MHz": 4.91}, "Cm": {"Vzz_1e21_V_per_m2": null}, "Si": {"Vzz_1e21_V_per_m2": -1.11, "asymmetry": 0.17}, "S1": {"Vzz_1e21_V_per_m2": 8.16, "asymmetry": 0.07, "isotope": "33S", "quadrupole_coupling_size_MHz": 13.7, "highest_NQR_line_MHz": 6.86}, "S2": {"Vzz_1e21_V_per_m2": 10.1, "asymmetry": 0.32, "isotope": "33S", "quadrupole_coupling_size_MHz": 16.9, "highest_NQR_line_MHz": 8.6}, "S3": {"Vzz_1e21_V_per_m2": 8.16, "asymmetry": 0.05, "isotope": "33S", "quadrupole_coupling_size_MHz": 13.7, "highest_NQR_line_MHz": 6.85}}}, "ground_state": {"method": "r²SCAN+rVV10", "program": "dft", "energy_above_hull_meV_per_atom": 0, "magnetic_order": "antiferromagnetic"}, "notes_on_the_results": {"notes": ["In 10²¹ V/m², Vzz comes out as +27.2 (asymmetry 0.92) at Cm. That isn't given as a value, since the f shell may be partly filled, and this calculation can't be relied on for which of its orbitals are filled.", "Where the asymmetry is near 1, Vzz's sign and axis say little."]}, "run_times": {"this_property": ["r²SCAN+rVV10 single point with electric field gradients (28 atoms, 60 k-points, spin-polarised): 99 s on 16 vCPUs (Intel Xeon)."]}}